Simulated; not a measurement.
{"film": "CoSi2", "face": "CoSi₂(110)", "precursor": "Co(EtCp)2", "co_reactants": ["Si3H8"], "abbreviations": {"EtCpH": "1-ethylcyclopentadiene, C7H10", "EtCp": "ethylcyclopentadienyl, C7H9"}, "about": "A calculated cycle of thermal atomic layer deposition (ALD), in growth on one face of the film itself, so it says nothing of nucleation on another material. Its values are calculated, and use a measurement only where they say so. The precursor and the process may never have been tried, and volatility wasn't calculated. * marks an adsorbed species, (g) a gas and (s) a solid. Formulas show which atoms are joined, and no multiple bonds.", "caveat": "In rev-vdW-DF2's tests of this slab with Cl, CO and an adatom, a finer k-mesh than the energies' moved an energy of adsorption by up to 0.03 eV (1.8%), a wider cell (where the site was the same) by 0.02 eV (1.3%), and more held layers by 0.03 eV (1.8%), where the percentages are of those energies' mean size.", "series": ["Thermal ALD on CoSi₂(110) with Si3H8, in which the metal's precursor changes", "Thermal ALD on CoSi₂(110) from Co(EtCp)2, in which the co-reactant changes", "Thermal ALD from Co(EtCp)2 and Si3H8, in which the film or its face changes"], "conditions": "Co(EtCp)2 at 10 Pa for 2 s, then Si3H8 at 100 Pa for 10 s, each followed by 5 s in vacuum.", "method": {"slab": "The slab was cut from the crystal at rev-vdW-DF2's lattice (a = 5.349 Å), and is 7.6 Å thick, with its lowest 60% of atoms held and Co and Si outermost. In rev-vdW-DF2 its surface energy is 16% above that of the lowest face that was tried, (111), at chemical potentials midway between those of the film's equilibria with its two neighbouring solids.", "dft": "Plane-wave PAW DFT in our DFT code. Each adsorbed fragment and each step was calculated alone on a slab about 11 to 14 Å wide. Learned potentials proposed poses and paths, and rev-vdW-DF2 gave the structures and the adsorbates' harmonic vibrations. r²SCAN+rVV10, optB88-vdW and RPBE are single points on those. optB88-vdW is close kin to rev-vdW-DF2, so their agreement shows little. RPBE has no dispersion, and can leave a molecule unbound on those structures, which acts as a false barrier to its landing, so its kinetics means little for bulky precursors.", "network": "The steps were listed by rule: the loss of each ligand, the scissions of small fragments, chosen transfers of H and of ligands, and the ways to volatile products. A step outside that list may be faster. A metal complex or silane that any of our cycles doses is taken only in the pose in which it lands, even where a step makes it on the face. Some have a form that is lower by 0.2 to about 2 eV, so such a step can be far too slow. A larger ligand breaks down only by the one or two routes that a rough search with the learned potential PET-MAD found easiest, and takes H in one order. That choice matters: for one Ru precursor, adding other cycles' carbon fragments cut the growth 7 to 600 times, and the precursor's own deposition thousands of times.", "rates": "Harmonic transition-state theory, on the adsorbates' own modes less a saddle's lowest, with those under 50 cm⁻¹ raised to that, and ideal gases with their full entropy. There's no tunnelling, and equivalent paths count once. Diffusion and a molecule's landing in its adsorbed state are assumed to have no barrier. An atom joins or leaves a solid, with no barrier, as a bare adatom. On a flat face a lone one usually lies well above the solid, so the last ligand may leave more easily at a real step or island. A metal atom can also do so with one of the face's O, as at a kink, and in a further run with one halogen. Either can give etching, which may or may not be real. Where DFT's layers of a compound film's own elements, or of Al or Zn, gather into islands, atoms also pass straight between those and the solids, which can speed etching as well as growth, though a step's values are a lone adatom's. Other atoms first have to leave theirs.", "simulation": "Our own mean-field rate equations, with 15 sites a nm² and nothing fitted to measurements, ran from the clean face for up to 100 cycles. Residues can go on building up for thousands, so even a growth that isn't marked as still changing may later fall, or stop. By-products never return, one with a metal, Si or B but no C or H leaves no faster than its vapour pressure in that functional allows (where it isn't also a reactant, and the calculated solids and 100 Pa of O2 can make it up; RPBE's is often many powers of ten above the others', and can give false etching), and the face keeps its structure. In a cycle, residues stay on top and block the face, and a solid that their chemical potentials favour is only noted. The precursor was also run by itself, on the steps that all its cycles on this face share, and once more with its metal's carbides, nitrides, oxides and phosphides free to grow and one atomic layer of the film within reach. Any carbon of its own can also become graphite, with no barrier, in a third such run, and in no other. In those three its own O, and its N except on a nitride, are crowded as its other fragments are. No other solid has a surface of its own, so the model can miss the growth of an oxide that ends a real window. The cycles ended sooner only where they repeated exactly, or were very slow to integrate. Any others are marked as still changing if their deposit varied by over 5% plus 0.005 atoms a nm² in the last 30, unless they swing. A swing's mean can depend on the time steps. The metal and each calculated compound of the film's two elements can grow, with no barrier to nucleation or to mixing, though a bare metal atom reaches a compound only through its pure solid, and one atomic layer of the earlier film can react in each cycle, or in the whole of a reactant's run by itself. Many windows rest on that depth. Si or B that nothing takes up stays adsorbed, so its dose limits itself by assumption. Bare foreign adatoms that are under 1e-20 a site name no solid, unless the face also holds islands of them, or bare carbon chains.", "crowding": "A fragment's binding weakens as in DFT's layers of it, or of one with the same two or more atoms other than H, and steeply beyond the densest, which a small cell can make too sharp for a large ligand. Any other, and NH3, is raised by the layer's spreading pressure times its van der Waals footprint, and if it's volatile by at most its binding. Any attraction in DFT's layers is left out, unless single atoms gather into islands. A gas with a calculated vapour pressure counts as volatile above 1e-4 Pa, a sharp switch that can itself start or stop the growth. Only this cycle's own layers lend their curves, so another cycle on this face may crowd the same fragment differently. A molecule that may lie on top of the layer takes almost no room, so one that evaporates slowly can pile up past a layer. A metal complex's saddle is raised as its reactants are, and any other by the mean of its two sides. There are no hydrogen bonds between unlike species, so NH3 and H2O are hindered too much. In 5678 of our rev-vdW-DF2 calculations of a fragment or a saddle in a layer of another, made after this rule was chosen, the mean rise was 0.52 eV, and 0.80 eV by this rule, whose mean error was 0.50 eV (77% of the rises' mean size). 40% of those layers were of O, CO, Cl or F, and 75% on pure metals. A full layer can jam, since a step's products need their whole size in it, which can give a false lack of growth. Growth can be very sensitive to those sizes: making one residue 7% smaller cut one cycle's a hundredfold, and giving fragments that differ only in H their own sizes, in place of one, moved some onsets by over 200 K, in several functionals alike. The model also assumes that H crowds only H, that bare metal atoms crowd only each other, that a co-reactant's own O, N, halogen, Si, B, Al or Zn species crowd only each other (but for O beside a halide or oxide precursor), and that all the rest crowd each other. In DFT's layers those groups do crowd each other. The assumption stands in for a real layer's defects and for reactions on top of it, so the groups' amounts can add up to more than a real face holds. One further run has a single group. Where a layer was calculated in two cells, and its lone fragment binds more strongly in the wider one than in the narrower, that gain is left out, as is any smaller repulsion."}, "checks_against_measurements": ["This model missed our pass mark against published processes (70% of each outcome right, and temperatures within 50 K, better than guessing their median and 75% in order). So did an earlier version, whose cases guided its changes. It ran at its own doses, on flat faces, and is fitted to no case, but wasn't built blind to any. Growth counted, self-limited or not, at any temperature that the paper tried, unless one foreign solid stayed favoured. The figures are rev-vdW-DF2's. Its new cases are too few for a pass. Of 6 processes that grew the metal, it grew it in 3, but all of those are just old cases with one more dose. In 6 that grew an oxide or a nitride, it grew no metal, but nothing else either. For 7 precursors, its temperatures of decomposition were a mean 219 K from the published ones (42% of the absolute temperature; +162 K with its sign), or 120 K (23%; +40 K) if their carbon can become graphite, against 85 K for guessing their median. Many of the published ones are only upper bounds, and one is disputed. On the old cases, which are no test of the changes, it grew the metal in 19 of the 24 that did (RPBE in 4, and rev-vdW-DF2 in 2 if every adsorbate crowds every other), and wrongly in 3 of the 11 that didn't. It was off by 78 K (16%; +58 K) in 18 lowest reported temperatures of growth, against 47 K for guessing, and by 267 K (50%; +255 K) in 8 of decomposition, or 126 K (24%; +37 K) with graphite, against 86 K. Temperatures outside 50 to 650 °C count as those ends, and without graphite 9 of the 15 precursors didn't decompose below 650 °C. Most of the processes that grew the metal burn the ligands of Ru, Rh or Ir, and none confirms the model's growth from a chloride, or of a silicide or an aluminide.", "The model also missed our pass mark on published processes for Co, Cu, Ni, Pt, W and four nitrides, with no silicide or aluminide among them. They were listed beforehand, but the model was then changed after runs on closely related cycles, and a few weren't calculated. In rev-vdW-DF2 it grew the metal in 13 of 15 that did (7 if every adsorbate crowds every other, and 4 in RPBE), though two of those were only a Cu precursor's own decomposition. The count stayed at 13 until more of nitrogen's steps were added, which made it 14, but that came after these results had been seen, so the gain is no test. It grew the metal in just 2 of 12 more that had been set aside as poorer tests. It grew a conducting nitride in 2 of 10 that did, and only from 450 °C. Of 28 that gave an oxide, another nitride or nothing, it wrongly grew the conductor in 11 (4 with that crowding), and nothing in 14. With O₂ or O₃ as the only co-reactant, all 12 processes of Co, Cu, Ni and W really gave oxides, but it gave the metal in 7. It was off by a mean 122 K (23% of the absolute temperature; +89 K with its sign) in 11 lowest reported temperatures of growth, most of all on the nitrides, against 79 K for guessing their median. In 11 temperatures of decomposition, many only bounds and none on Cu or Ni, it was off by 264 K (51%; +264 K), or 135 K (26%; +84 K) with graphite, against 66 K. Those figures count as 650 °C the 2 that didn't grow below that, and the 7 that didn't decompose (1 with graphite).", "Against the tabulated enthalpies of 26 whole reactions of 12 precursors (halides, carbonyls and RuO₄), for each molecule of precursor, the mean absolute error was 1.57 eV (47% of the mean size) in rev-vdW-DF2, 1.59 (47%) in r²SCAN+rVV10, 1.94 (57%) in optB88-vdW and 1.76 (52%) in RPBE. Every one was too far uphill in every method, so the methods' spread doesn't show this error. VASP repeated three of them in all but RPBE, and was a further 0.05 to 0.36 eV uphill (2% to 13% of the error). In rev-vdW-DF2, 93 differences between them of over 0.3 eV (5.1 on average) were 15% off, and 95% had the right sign. So rev-vdW-DF2 missed our pass mark (0.5 eV and 15%). For 3 that burn two precursors' ligands, the mean absolute error was 5.53 eV (8.9% of the mean size) in rev-vdW-DF2, 4.46 (7.1%) in r²SCAN+rVV10, 5.67 (9.1%) in optB88-vdW and 4.88 (7.8%) in RPBE. So rev-vdW-DF2 missed our pass mark (the same).", "Against 15 barriers of small molecules on Ru, Rh, Ir and NiAl, derived from measurements (three are those of functionals that match molecular beams, one of them RPBE), the mean absolute error was 0.41 eV (46% of the mean size) in rev-vdW-DF2, 0.50 (55%) in r²SCAN+rVV10, 0.35 (39%) in optB88-vdW and 0.16 (18%) in RPBE. On average rev-vdW-DF2 put the 7 from the gas 0.56 eV (77%) too low, the 5 splittings on the surface 0.29 eV (31%) too low and the 3 recombinations 0.28 eV (22%) too high. In rev-vdW-DF2, 29 differences between them of over 0.2 eV (0.87 on average) were 58% off, and 86% had the right sign. So rev-vdW-DF2 missed our pass mark (0.2 eV and 25%, with differences under 50% off and 85% right in sign). RPBE met it. Trends between faces are barely tested. No measured case had a halogen, a precursor or a large ligand, or was on Mo or a silicide.", "Against 9 binding energies of H, O and small molecules on Ru, Rh and Ir, derived from measurements, the mean absolute error was 0.33 eV (29% of the mean size) in rev-vdW-DF2, 0.49 (43%) in r²SCAN+rVV10, 0.33 (29%) in optB88-vdW and 0.29 (25%) in RPBE. In rev-vdW-DF2, all of them were too strong. RPBE's error is mostly that of NH₃ and two alkanes, which it binds too weakly or not at all. In rev-vdW-DF2, 7 differences between them of over 0.2 eV (0.61 on average) were 25% off, and 100% had the right sign. So rev-vdW-DF2 missed our pass mark (0.2 eV and 25%, with differences under 50% off and 85% right in sign). Trends between faces are barely tested. No measured case had a halogen, a precursor or a large ligand, or was on Mo or a compound."], "this_network": {"fragments": 66, "steps": {"with a saddle": 80, "with no saddle on their lowest proposed path": 5, "with an estimated top": 2, "dropped, since a fragment of theirs falls apart by itself": 1}, "layers": 11}, "how_steps_are_given": "Each functional's list is the reaction energy and the barrier (electronic, in eV), and log10 of the rate constant per second at 200, 300 and 400 °C. All are for the bare face, and count from reactants that lie apart, so crowding changes them. A rate is the constant times each reactant's coverage, and a landing's is for one site at its dose's pressure. The bonds and the prefactor are rev-vdW-DF2's, and the prefactor goes with the electronic barrier at 300 °C. The lists of fastest steps rank only scissions, chosen transfers and desorption, and not additions or most other reverse steps, which may be faster.", "cycle": {"simulation": "rev-vdW-DF2's at 400 °C", "outcome": "no growth of CoSi2, with solid C favoured", "route": "A closed route for one unit of film, which doesn't run at any useful rate. It's pieced together from the commonest steps in any of that simulation's cycles, with a preference for taking up a co-reactant and for ordinary by-products.", "net": {"reaction": "Co(EtCp)2(g) + 2/3 Si3H8(g) → CoSi2(s) + 2 cyclo[C(CHCH3)CHCHCHCH](g) + 11/3 H2(g)", "electronic energy, and free energy at 200, 300 and 400 °C with each gas at 1 bar, in eV": {"rev-vdW-DF2": [0.12, -2.6, -3.08, -3.57], "r²SCAN+rVV10": [0.63, -2.09, -2.57, -3.06], "optB88-vdW": [0.34, -2.37, -2.86, -3.34], "RPBE": [0.12, -2.6, -3.08, -3.57]}, "agreement": "The functionals agree on the sign at 300 °C, where they differ by up to 0.51 eV, or 18% of its mean size.", "by_other_methods": {"about": "Enthalpy at 298 K, partly from measurement. The gases and the solid's free atoms are in each method, in Gaussians, with rev-vdW-DF2's vibrations. The atoms condense by their elements' measured enthalpies of sublimation (CRC Handbook, 2000), and a compound forms from its elements in rev-vdW-DF2. It has no spin–orbit coupling, whose lowering of a heavy atom would put deposition further downhill. No rate or simulation uses it. Against the tabulated enthalpies of 12 reductions of gaseous halides and oxides by H₂, the mean absolute error was 0.46 eV (20% of the mean size) in ωB97M-V, 0.55 (23%) in ωB97M(2) and 0.35 (15%) in CCSD(T). So ωB97M-V missed our pass mark (0.5 eV and 15%). On the 26 reactions by which the slabs' methods were checked, the mean absolute error was 0.72 eV (21% of the mean size) in ωB97M-V, 0.85 (25%) in ωB97M(2) and 0.32 (9.4%) in CCSD(T). On the 3 that burn ligands, the mean absolute error was 1.68 eV (2.7% of the mean size) in ωB97M-V, 1.68 (2.7%) in ωB97M(2) and 0.32 (2.1%) in CCSD(T) (on the 1 that gave a value). No scored case had Rh or Ir. The double hybrid ωB97M(2) can break down on Ni and Co complexes: it gives 4.0 eV for Ni(CO)4 → Ni + 4 CO, over twice CCSD(T)'s 1.9. No scored case had Co.", "enthalpy_at_25_°C_eV": {"ωB97M-V": -0.31, "ωB97M(2)": 1.34}}}, "doses": [{"dose": "Co(EtCp)2", "sum": "Co(EtCp)2(g) + 2 Si* → CoSi2(s) + 2 cyclo[C(CHCH3)CHCHCHCH](g) + H2(g)", "steps": [{"step": "Co(EtCp)2(g) → Co(EtCp)2*", "rev-vdW-DF2": [-1.75, 0.0, 3.7, 3.7, 3.6], "r²SCAN+rVV10": [-1.74, 0.0, 3.7, 3.7, 3.6], "optB88-vdW": [-1.89, 0.0, 3.7, 3.7, 3.6], "RPBE": [-0.47, 0.0, 1.4, 0.8, 0.5]}, {"step": "Co(EtCp)2* → Co(cyclo[C(CHCH3)CHCHCHCH])(EtCp)* + H*", "rev-vdW-DF2": [0.11, 0.92, 3.9, 5.4, 6.4], "r²SCAN+rVV10": [-0.15, 0.92, 3.9, 5.4, 6.4], "optB88-vdW": [0.26, 1.03, 2.7, 4.4, 5.6], "RPBE": [1.45, 1.45, -2.8, -0.4, 1.3], "bonds_at_the_saddle": "C–H 1.57 Å", "log10_prefactor": 13.5}, {"step": "Co(cyclo[C(CHCH3)CHCHCHCH])(EtCp)* → Co(EtCp)* + cyclo[C(CHCH3)CHCHCHCH]*", "rev-vdW-DF2": [-1.92, 7.5, 8.6, 9.4], "r²SCAN+rVV10": [-2.1, 0.5, 8.7, 9.6, 10.3], "optB88-vdW": [-1.89, 0.49, 8.8, 9.7, 10.3], "RPBE": [-2.22, 0.46, 9.1, 9.9, 10.5], "bonds_at_the_saddle": "Co–C 2.64 Å", "log10_prefactor": 14.0}, {"step": "Co(EtCp)* → Co* + (EtCp)*", "rev-vdW-DF2": [-0.3, 0.36, 9.8, 10.4, 10.8], "r²SCAN+rVV10": [-0.31, 0.49, 8.4, 9.2, 9.8], "optB88-vdW": [-0.13, 0.48, 8.5, 9.3, 9.9], "RPBE": [-0.07, 0.59, 7.3, 8.3, 9.1], "bonds_at_the_saddle": "Co–C 2.79 Å", "log10_prefactor": 13.5}, {"step": "(EtCp)* → cyclo[C(CHCH3)CHCHCHCH]* + H*", "rev-vdW-DF2": [-0.24, 0.14, 10.9, 11.0, 11.0], "r²SCAN+rVV10": [-0.39, 0.07, 11.6, 11.5, 11.5], "optB88-vdW": [-0.23, 0.19, 10.4, 10.5, 10.6], "RPBE": [0.2, 0.58, 6.2, 7.0, 7.6], "bonds_at_the_saddle": "C–H 1.54 Å", "log10_prefactor": 12.2}, {"step": "cyclo[C(CHCH3)CHCHCHCH]* → cyclo[C(CHCH3)CHCHCHCH](g)", "times": "2", "rev-vdW-DF2": [2.22, 2.22, -3.1, 0.9, 3.8], "r²SCAN+rVV10": [2.59, 2.59, -7.1, -2.3, 1.0], "optB88-vdW": [2.15, 2.15, -2.3, 1.6, 4.3], "RPBE": [0.53, 0.53, 13.0, 13.1, 13.1], "log10_prefactor": 20.5}, {"step": "2 H* → H2*", "rev-vdW-DF2": [0.13, 0.34, 10.7, 11.4, 11.8], "r²SCAN+rVV10": [0.29, 0.49, 9.2, 10.1, 10.7], "optB88-vdW": [0.09, 0.34, 10.7, 11.4, 11.8], "RPBE": [0.07, 0.31, 11.1, 11.7, 12.1], "bonds_at_the_saddle": "H–H 1.38 Å", "log10_prefactor": 14.4}, {"step": "H2* → H2(g)", "rev-vdW-DF2": [0.39, 0.39, 11.3, 11.8, 12.2], "r²SCAN+rVV10": [0.52, 0.52, 9.9, 10.7, 11.2], "optB88-vdW": [0.36, 0.36, 11.6, 12.1, 12.4], "RPBE": [0.22, 0.22, 13.0, 13.1, 13.1], "log10_prefactor": 15.3}, {"step": "Co* → Co(s)", "reaction_energy_eV": {"rev-vdW-DF2": 1.18, "r²SCAN+rVV10": 1.08, "optB88-vdW": 1.07, "RPBE": 1.26}}, {"step": "1/2 Co(s) + Si* → 1/2 CoSi2(s)", "times": "2", "reaction_energy_eV": {"rev-vdW-DF2": -0.68, "r²SCAN+rVV10": -0.55, "RPBE": -0.56}}]}, {"dose": "Si3H8", "sum": "2/3 Si3H8(g) → 8/3 H2(g) + 2 Si*", "steps": [{"step": "Si3H8(g) → SiH3SiHSiH2* + 2 H*", "times": "2/3", "note": "No minimum was found for Si3H8*, whose pieces stand for it.", "rev-vdW-DF2": [-2.39, 0.0, 4.9, 4.9, 4.8], "r²SCAN+rVV10": [-2.98, 0.0, 4.9, 4.9, 4.8], "optB88-vdW": [-2.16, 0.0, 4.9, 4.9, 4.8], "RPBE": [-1.23, 0.0, 4.9, 4.9, 4.8]}, {"step": "SiH3SiHSiH2* → SiH2SiH* + SiH3*", "times": "2/3", "rev-vdW-DF2": [-0.97, 0.06, 11.6, 11.7, 11.7], "r²SCAN+rVV10": [-1.22, 0.1, 11.2, 11.3, 11.4], "optB88-vdW": [-0.86, 0.07, 11.6, 11.7, 11.7], "RPBE": [-0.83, 0.11, 11.1, 11.3, 11.4], "bonds_at_the_saddle": "Si–Si 2.40 Å", "log10_prefactor": 12.2}, {"step": "SiH2SiH* → SiH2* + SiH*", "times": "2/3", "note": "Its lowest proposed path had no saddle. Any further barrier is the height of a pose on that path over the lowest one.", "rev-vdW-DF2": [0.08, 5.2, 6.6, 7.6], "r²SCAN+rVV10": [-0.08, 0.86, 4.1, 5.7, 6.9], "optB88-vdW": [0.24, 0.7, 5.8, 7.1, 8.0], "RPBE": [-0.01, 0.72, 5.6, 7.0, 7.9], "log10_prefactor": 13.3}, {"step": "SiH3* → SiH2* + H*", "times": "2/3", "rev-vdW-DF2": [0.03, 0.17, 11.9, 12.2, 12.4], "r²SCAN+rVV10": [-0.13, 0.16, 12.1, 12.3, 12.5], "optB88-vdW": [0.15, 0.2, 11.6, 11.9, 12.2], "RPBE": [0.06, 0.19, 11.7, 12.0, 12.3], "bonds_at_the_saddle": "Si–H 2.33 Å", "log10_prefactor": 13.7}, {"step": "SiH2* → SiH* + H*", "times": "4/3", "rev-vdW-DF2": [-0.36, 0.02, 12.9, 12.9, 12.9], "r²SCAN+rVV10": [-0.53, 0.0, 13.0, 13.1, 13.1], "optB88-vdW": [-0.28, 0.09, 12.2, 12.3, 12.4], "RPBE": [-0.4, 0.0, 13.0, 13.1, 13.1], "bonds_at_the_saddle": "Si–H 2.02 Å", "log10_prefactor": 13.1}, {"step": "SiH* → Si* + H*", "times": "2", "rev-vdW-DF2": [0.36, 0.63, 7.0, 8.1, 8.9], "r²SCAN+rVV10": [0.41, 0.77, 5.5, 6.9, 7.9], "optB88-vdW": [0.27, 0.56, 7.8, 8.8, 9.5], "RPBE": [0.41, 0.68, 6.4, 7.7, 8.5], "bonds_at_the_saddle": "Si–H 2.20 Å", "log10_prefactor": 13.7}, {"step": "2 H* → H2*", "times": "8/3", "values": "as above"}, {"step": "H2* → H2(g)", "times": "8/3", "values": "as above"}]}]}, "competing_reactions": {"fastest_steps_of_each_reactant_and_ligand": {"Co(EtCp)2*": [{"step": "Co(EtCp)2* → Co(cyclo[C(CHCH3)CHCHCHCH])(EtCp)* + H*", "values": "as above"}, {"step": "Co(EtCp)2* → Co(EtCp)2(g)", "rev-vdW-DF2": [1.75, 1.75, 1.6, 4.6, 6.7], "r²SCAN+rVV10": [1.74, 1.74, 1.7, 4.7, 6.8], "optB88-vdW": [1.89, 1.89, 0.2, 3.4, 5.7], "RPBE": [0.47, 0.47, 13.0, 13.1, 13.1], "log10_prefactor": 20.0}, {"step": "Co(EtCp)2* + H* → Co(EtCp)* + EtCpH*", "note": "Its top is the highest of several saddles.", "rev-vdW-DF2": [-1.86, 1.65, -3.8, -0.9, 1.1], "r²SCAN+rVV10": [-2.09, 1.51, -2.3, 0.3, 2.2], "optB88-vdW": [-1.77, 1.67, -4.1, -1.1, 0.9], "RPBE": [-0.87, 2.05, -8.1, -4.4, -1.9], "bonds_at_the_saddle": "Co–C 2.01 Å, C–H 2.88 Å", "log10_prefactor": 13.6}], "(EtCp)*": [{"step": "(EtCp)* → cyclo[C(CHCH3)CHCHCHCH]* + H*", "values": "as above"}, {"step": "(EtCp)* → CH3CH2CCHCHCHCH*", "rev-vdW-DF2": [0.03, 0.79, 4.5, 5.8, 6.8], "r²SCAN+rVV10": [-0.14, 0.57, 6.8, 7.8, 8.4], "optB88-vdW": [0.09, 0.91, 3.1, 4.7, 5.9], "RPBE": [0.34, 0.97, 2.5, 4.2, 5.4], "bonds_at_the_saddle": "C–C 2.11 Å", "log10_prefactor": 12.8}]}, "the_precursor_alone": {"about": "One dose and purge of the precursor on the clean face at 400 °C, in rev-vdW-DF2's simulation.", "gases_given_off_less_taken_up_per_nm2": {"H2(g)": 6.6, "Co(EtCp)2(g)": -1.2, "cyclo[C(CHCH3)CHCHCHCH](g)": 0.012}, "left_on_each_nm2": {"Si*": 7.0, "Co*": 3.9, "cyclo[CCCHCHCH]*": 1.6, "CCC*": 0.89, "cyclo[C(CCH2)CCHCHCH]*": 0.82, "C2*": 0.17}, "one_of_its_routes": "Co(EtCp)2(g) → Co* + 2 cyclo[C(CCH2)CCHCHCH]* + 4 H2(g)", "steps": [{"step": "Co(EtCp)2(g) → Co(EtCp)2*", "values": "as above"}, {"step": "Co(EtCp)2* → Co(cyclo[C(CHCH3)CHCHCHCH])(EtCp)* + H*", "values": "as above"}, {"step": "Co(cyclo[C(CHCH3)CHCHCHCH])(EtCp)* → Co(EtCp)* + cyclo[C(CHCH3)CHCHCHCH]*", "values": "as above"}, {"step": "Co(EtCp)* → Co* + (EtCp)*", "values": "as above"}, {"step": "(EtCp)* → cyclo[C(CHCH3)CHCHCHCH]* + H*", "values": "as above"}, {"step": "cyclo[C(CHCH3)CHCHCHCH]* → cyclo[C(CCH3)CHCHCHCH]* + H*", "times": "2", "rev-vdW-DF2": [0.05, 1.08, 3.7, 5.6, 6.9], "r²SCAN+rVV10": [-0.06, 1.05, 4.1, 5.8, 7.1], "optB88-vdW": [0.06, 1.19, 2.6, 4.6, 6.1], "RPBE": [0.1, 1.15, 3.1, 5.0, 6.4], "bonds_at_the_saddle": "C–H 1.89 Å", "log10_prefactor": 15.1}, {"step": "cyclo[C(CCH3)CHCHCHCH]* → cyclo[C(CCH2)CHCHCHCH]* + H*", "times": "2", "rev-vdW-DF2": [0.59, 0.85, 4.1, 5.5, 6.6], "r²SCAN+rVV10": [0.51, 0.79, 4.7, 6.1, 7.0], "optB88-vdW": [0.68, 0.98, 2.7, 4.4, 5.6], "RPBE": [0.72, 0.97, 2.9, 4.6, 5.7], "bonds_at_the_saddle": "C–H 1.59 Å", "log10_prefactor": 13.0}, {"step": "cyclo[C(CCH2)CHCHCHCH]* → cyclo[C(CCH2)CCHCHCH]* + H*", "times": "2", "rev-vdW-DF2": [-0.05, 0.68, 7.6, 8.8, 9.6], "r²SCAN+rVV10": [-0.12, 0.68, 7.6, 8.8, 9.6], "optB88-vdW": [-0.09, 8.4, 9.4, 10.1], "RPBE": [-0.2, 0.48, 9.7, 10.5, 11.1], "bonds_at_the_saddle": "C–H 1.67 Å", "log10_prefactor": 14.8}, {"step": "2 H* → H2*", "times": "4", "values": "as above"}, {"step": "H2* → H2(g)", "times": "4", "values": "as above"}]}, "by_thermodynamics": {"about": "Each reactant's most favourable overall reaction by itself or with the film, whatever its rate, among the calculated solids and this network's gases, by rev-vdW-DF2's free energy at 300 °C.", "Co(EtCp)2": {"reaction": "15 CoSi2(s) + Co(EtCp)2(g) → 16 CoSi(s) + 14 SiC(s) + 9 H2(g)", "electronic energy, and free energy at 200, 300 and 400 °C with each gas at 1 bar, in eV": {"rev-vdW-DF2": [-6.59, -11.88, -12.59, -13.29], "r²SCAN+rVV10": [-6.33, -11.62, -12.33, -13.03], "optB88-vdW": [-7.06, -12.35, -13.06, -13.76], "RPBE": [-2.45, -7.74, -8.45, -9.15]}, "agreement": "The functionals agree on the sign at 300 °C, where they differ by up to 4.61 eV, or 40% of its mean size."}, "Si3H8": {"reaction": "Si3H8(g) → 3 Si(s) + 4 H2(g)", "electronic energy, and free energy at 200, 300 and 400 °C with each gas at 1 bar, in eV": {"rev-vdW-DF2": [-0.87, -2.29, -2.55, -2.82], "r²SCAN+rVV10": [-0.72, -2.15, -2.41, -2.68], "optB88-vdW": [-0.78, -2.2, -2.47, -2.74], "RPBE": [-0.21, -1.63, -1.89, -2.16]}, "agreement": "The functionals agree on the sign at 300 °C, where they differ by up to 0.66 eV, or 28% of its mean size."}}, "decomposition_in_the_gas": {"method": "Single points in Gaussian bases in our DFT code, on PBE0-D3(BJ) structures, for the single steps that a search with the learned potential OrbMol-v2 found likeliest. Saddles have transition-state theory's rates, and bonds that break without one a ceiling, from rejoining at every collision. The rates are for 10 Pa of the vapour in 100 Pa of N2, and are forward ones alone, so less is lost where the products rejoin. Surfaces, chains and routes of several steps aren't counted, and can be far faster. Against 5 measured rates of silanes' and aluminium alkyls' eliminations at high pressure, the rates were off by a mean factor of 18.1 in ωB97M-V, 19.8 in PBE0-D3(BJ) and 86.0 in r²SCAN-D4. As free-energy barriers, in ωB97M-V, 8 differences between them of over 0.2 eV (0.68 on average) were 29% off, and 100% had the right sign. So ωB97M-V missed our pass mark (tenfold, with differences under 50% off and 85% right in sign). No transition metal's rate was checked, nor the slowing at low pressure. These rates aren't in the simulation.", "Co(EtCp)2": {"fastest_at_400_°C": "Co(EtCp)2 → Co(cyclo[C(CH2)CHCHCHCH])(EtCp) + CH3", "doubts": ["Some of these results are doubtful; see the notes after them."], "log10 of a ceiling on the calculated channels' forward rate per second at 200, 300 and 400 °C": {"ωB97M-V": [-14.2, -8.6, -4.6], "PBE0-D3(BJ)": [-12.2, -7.0, -3.3], "r²SCAN-D4": [-6.2, -2.0, 0.9], "ωB97M(2)": [-1.8, 1.6, 4.0]}, "notes_on_the_results": {"doubts": ["The energy of Co(EtCp)2 → Co(cyclo[C(CH2)CHCHCHCH])(EtCp) + CH3 by ωB97M(2) lies 40 kJ/mol outside the other functionals' 238 to 310 (all electronic). Either side may be wrong."]}}, "Si3H8": {"fastest_at_400_°C": "Si3H8 → SiH3SiH + SiH4", "log10 of a ceiling on the calculated channels' forward rate per second at 200, 300 and 400 °C": {"ωB97M-V": [-6.4, -2.3, 0.6], "PBE0-D3(BJ)": [-8.8, -4.2, -1.2], "r²SCAN-D4": [-8.9, -4.2, -1.1], "ωB97M(2)": [-6.9, -2.7, 0.2], "CCSD(T)": [-7.0, -2.7, 0.2]}}}}, "simulated_growth": {"about": "Simulated every 25 °C. Growth is the metal's atoms a nm² in the last cycle, and counts from 0.15. It's unlimited, as in chemical vapour deposition, if it's over 30 or if a dose of the precursor by itself still deposits over a quarter as much after 200 to 1,900 s of it, on the shared steps, which lack any traps or routes that this cycle's add. That deposit may then still be changing, by tenfold or more. What one reactant deposits otherwise is named at about that share, and etching is a net loss of the metal. Such rates assume an endless supply of gas. Self-limited growth needn't be saturated, since the cycle may clear the residues that stop a reactant by itself. A window is where growth is self-limited, the metal's share of the deposit is within 9 at.% of the film's, the precursor doesn't go on depositing with its residues, and no foreign solid is named. One is named only if it's favoured at the end of every dose (in unlimited growth, of the precursor's), among the elements and the incomplete set of compounds, nearly all binary, that were calculated. The face also has to hold over one atom a nm² of each of its foreign elements, even if only in whole ligands, so a solid may be favoured within a window too. Of several, the one that gains most for each of its atoms is named, though another may be more stable. All four functionals put every checked deposition from a halide, a carbonyl or RuO4 too far uphill, by about half of its enthalpy's mean size, so a lack of growth, or etching, may be false even where they agree.", "doubt": "Any metal from the precursor by itself grows at this compound face's rates, though it would soon cover the face, so such growth may be false. The precursor's carbon has no sink in the model's main runs, so any that stays shuts the face, and limits the growth by assumption. A lack of deposition by the precursor alone, or a window's upper end, is therefore no sign that it's stable. In the other limit, if its carbon can also become graphite with no barrier, which may be too easy, the precursor alone first goes on depositing at 400 °C in rev-vdW-DF2. Only bare C atoms and chains become graphite, so any other fragments can jam the face, and delay that by over 100 K.", "rev-vdW-DF2": {"outcomes": {"50 to 75 °C": "no growth of CoSi2", "100 to 275 °C": "no growth of CoSi2, with solid SiC favoured", "300 °C": "no growth of CoSi2, with solid C favoured", "325 °C": "no growth of CoSi2, with solid SiC favoured", "350 to 425 °C": "no growth of CoSi2, with solid C favoured", "450 °C": "no growth of CoSi2, with solid SiC favoured", "475 to 650 °C": "no growth of CoSi2, with solid C favoured"}, "°C": [100, 150, 200, 250, 300, 350, 400], "Co in a cycle": [0, 0, 0, 0, 0, 0, 0], "Si in a cycle": [0.0099, 0, 0, 0, 0, 0, 0], "Co from the precursor alone, with no sink for its carbon": [0, 0, 0, 0, 0, 0, 0], "Co from the precursor alone, if its residues can form solids, and its carbon graphite, with no barrier": [0, 0, 0, 0, 0.0054, 0.017, 0.19], "still_changing_in_the_last_cycle": "100 and 550 to 575 °C", "C left in broken ligands by its first dose": [17, 17, 17, 17, 17, 17, 17], "at_400_°C_where_the_cycles_give_no_growth": {"left_on_each_nm2": {"Si*": 15, "CCC*": 1.7, "cyclo[CCCHCHCH]*": 1.5, "CHCHCCC*": 1.1}}}, "r²SCAN+rVV10": {"outcomes": {"50 to 75 °C": "no growth of CoSi2", "100 to 650 °C": "no growth of CoSi2, with solid SiC favoured"}, "°C": [100, 150, 200, 250, 300, 350, 400], "Co in a cycle": [0, 0, 0, 0, 0, 0, 0], "Si in a cycle": [0, 0, 0, 0, 0, 0, 0], "Co from the precursor alone, with no sink for its carbon": [0, 0, 0, 0, 0, 0, 0], "Co from the precursor alone, if its residues can form solids, and its carbon graphite, with no barrier": [0, 0, 0, 0, 0, 0.036, 0.63], "still_changing_in_the_last_cycle": "75 °C", "C left in broken ligands by its first dose": [17, 17, 17, 17, 17, 17, 17], "at_400_°C_where_the_cycles_give_no_growth": {"left_on_each_nm2": {"Si*": 15, "CHCHCCC*": 2.4, "CCC*": 1.4, "C2*": 0.22}, "most_limiting_step": "The face is still slowly filling with C, of which the doses remove less than they bring."}}, "optB88-vdW": {"outcomes": {"50 °C": "no growth of CoSi2", "75 to 200 °C": "no growth of CoSi2, with solid SiC favoured", "225 °C": "no growth of CoSi2, with solid C favoured", "250 °C": "no growth of CoSi2, with solid SiC favoured", "275 to 325 °C": "no growth of CoSi2, with solid C favoured", "350 to 375 °C": "no growth of CoSi2, with solid SiC favoured", "400 to 425 °C": "no growth of CoSi2, with solid C favoured", "450 °C": "no growth of CoSi2, with solid SiC favoured", "475 to 500 °C": "no growth of CoSi2, with solid C favoured", "525 to 650 °C": "no growth of CoSi2, with solid C favoured; the precursor by itself deposits more if its residues can form Co3C (which is unstable to its elements at 300 °C, and so stands for an impure film)"}, "°C": [100, 150, 200, 250, 300, 350, 400], "Co in a cycle": [0, 0, 0, 0, 0.0071, 0, 0], "Si in a cycle": [0, 0, 0, 0, 0.014, 0, 0], "Co from the precursor alone, with no sink for its carbon": [0, 0, 0, 0, 0, 0.014, 0], "Co from the precursor alone, if its residues can form solids, and its carbon graphite, with no barrier": [0, 0, 0, 0, 0.022, 0.026, 0.11], "still_changing_in_the_last_cycle": "325 and 500 to 650 °C", "C left in broken ligands by its first dose": [17, 17, 17, 17, 17, 17, 17], "at_400_°C_where_the_cycles_give_no_growth": {"left_on_each_nm2": {"Si*": 15, "cyclo[CCCHCHCH]*": 2.1, "CCC*": 1.6, "CHCHCCC*": 0.53}}}, "RPBE": {"outcomes": {"50 to 650 °C": "no growth of CoSi2"}, "°C": [100, 150, 200, 250, 300, 350, 400], "Co in a cycle": [0, 0, 0, 0, 0, 0, 0], "Si in a cycle": [0.0089, 0, 0, 0, 0, 0, 0], "Co from the precursor alone, with no sink for its carbon": [0, 0, 0, 0, 0, 0, "etches all within reach"], "Co from the precursor alone, if its residues can form solids, and its carbon graphite, with no barrier": [0, 0, 0, 0, 0, 0, 0], "still_changing_in_the_last_cycle": "100 to 125 °C", "C left in broken ligands by its first dose": [0, 0, 0, 0, 0, 0, 0], "at_400_°C_where_the_cycles_give_no_growth": {"left_on_each_nm2": {"Si*": 15}, "most_limiting_step": "None was confirmed. Making Si3H8(g) → SiH3SiHSiH2* + 2 H* ten times faster both ways raises the growth a few cycles later from 0.00012 to 0.00085, the most of 9 tried that pile up no residue, but that gain fades. Over the last 20 of 200 more cycles the mean growth is 1e-05 with that haste, and 2.2e-05 without. No other step was followed so long."}}, "rev-vdW-DF2, if every adsorbate crowds every other": {"50 to 650 °C": "no growth of CoSi2"}}, "one_simulated_cycle": {"about": "Cycle 100 of rev-vdW-DF2's simulation at 400 °C, on each nm². Only the largest amounts are given.", "doses": [{"dose": "Co(EtCp)2", "gases_given_off_less_taken_up": {}, "left_after_its_purge": {"Si*": 15, "CCC*": 1.7, "cyclo[CCCHCHCH]*": 1.5, "CHCHCCC*": 1.1}, "change_in_solids": {}}, {"dose": "Si3H8", "gases_given_off_less_taken_up": {}, "left_after_its_purge": {"Si*": 15, "CCC*": 1.7, "cyclo[CCCHCHCH]*": 1.5, "CHCHCCC*": 1.1}, "change_in_solids": {}}]}, "simulated_window_up_to_400_°C": {"rev-vdW-DF2": "none", "r²SCAN+rVV10": "none", "optB88-vdW": "none", "RPBE": "none", "agreement": "No functional has one.", "rev-vdW-DF2, if every adsorbate crowds every other": "none"}}